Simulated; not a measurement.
{"formula": "PrRu4P12", "space_group": "Im-3", "property": "the elastic constants, and the bulk, shear and Young's moduli", "method": {"name": "small strains, starting from the crystal as relaxed in revPBE", "program": "our DFT code", "run_in": "revPBE", "as_run": ["Our DFT code strained the relaxed crystal, in revPBE."], "in_general": "The cell is strained slightly along each independent direction, its atoms are relaxed, and the elastic constants are read from the stresses, in the ground state's own method and magnetic order. The moduli are Hill's means for a dense polycrystal at 0 K. They say how a perfect crystal gives at first, and nothing of when it yields or breaks. Our DFT code, VASP or ABINIT gives the forces and stresses, and our own scripts fit the constants to them. Outside our DFT code they also relax the atoms, and they correct VASP's stress for its cutoff.", "caveats": ["Our PAW files hold the 4f electrons of Pr in the core, as those of a trivalent ion, so its 4f moments and levels are left out unless a method treats that shell by name."]}, "notes": ["Our DFT code strained the relaxed crystal, in revPBE."], "values": {"bulk_modulus_in_GPa": 158, "shear_modulus_in_GPa": 98, "Young's_modulus_in_GPa": 244}, "structure": {"cell": {"a": 8.134}, "sites": [["Pr", "2a", 0, 0, 0], ["Ru", "8c", 0.25, 0.25, 0.25], ["P", "24g", 0, 0.1439, 0.3578]], "relaxed_in": "revPBE", "starting_structure": "a calculated one from the Materials Project"}, "notes_on_the_results": {"notes": ["Elastic constants in GPa (atoms relaxed under strains of about 2%): C₁₁ = 285, C₁₂ = 94.6, C₄₄ = 101.", "A polycrystal, by Hill's mean: bulk modulus 158 GPa, shear modulus 98.4 GPa, Young's modulus 244 GPa, Poisson's ratio 0.24."]}, "run_times": {"this_calculation": ["Our DFT code, revPBE relaxation in a fixed cell for the elastic constants, 2 runs (17 atoms, 10×10×10 k-mesh, 5 steps): 67 s to 2.4 min each on 16 vCPUs."]}}